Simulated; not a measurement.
{"formula": "Cu2MgSiS4", "space_group": "Pmn2_1", "property": "point defect", "of": {"defect": "Mg on Cu's site"}, "method": {"name": "HSE06 supercell at one k-point, with the atoms held where r²SCAN left them after a search in PBEsol, and corrected for its size", "program": "VASP 6.6.1, with our DFT code for the band gap and the permittivities, and pydefect 0.10.1 for the correction", "known_error": "This sort of defect wasn't checked systematically, but donors' levels deeper than 0.1 eV were 0.3 eV from measured ones on average, and anion vacancies' 0.5 eV."}, "notes": ["Charges from +1 to −1 were calculated, in a supercell of 64 atoms whose images lie 11.7 Å apart. There, at one mean-value k-point, away from Γ, VASP relaxed nine defect structures with PBEsol, and then, with r²SCAN, the best at each charge that the defect held. A relaxation stops, often at its first step in the second functional, once it is predicted to gain under 4 meV more in the first or 8 meV in the second, and that gain is counted. One that runs out of steps may have up to 50 meV left. The size correction (after Kumagai and Oba) uses a static permittivity of 7.8 to 8.3 by axis.", "This Mg has its usual valence at a charge of +1, so at −1 the last electrons may be trapped on the host's atoms beside it, or lie in its own 3s shell. Only the nearest neighbours are listed, so longer bonds may be left out.", "The remaining notes are on the crystal's structure and ground state.", "r²SCAN puts Cu's and Ag's filled d levels too high, so such a compound's gap is typically 0.6 to 1.1 eV too narrow, and can close."], "caution": "Some of these results are doubtful; see the notes after them.", "structure": {"cell": {"a": 7.543, "b": 6.406, "c": 6.17}, "sites": [["Cu", "4b", 0.2479, 0.1766, 0], ["Mg", "2a", 0, 0.3439, 0.4897], ["Si", "2a", 0, 0.678, 0.9919], ["S", "2a", 0, 0.3587, 0.889], ["S", "2a", 0, 0.6953, 0.3389], ["S", "4b", 0.2284, 0.8379, 0.8691]], "relaxed_in": "r²SCAN", "starting_structure": "a measured one from the Crystallography Open Database"}, "values": {"host_band_gap_eV": 3.06, "stable_charges": null, "transition_levels": [{"charges": "+1/-1", "above_valence_band_eV": null, "below_conduction_band_eV": null}]}, "ground_state": {"method": "r²SCAN", "program": "our DFT code", "energy_above_hull_meV_per_atom": 2, "magnetic_order": "none"}, "notes_on_the_results": {"notes": ["VASP then ran HSE06 on four of the defect's structures and on the perfect cell, with the atoms held. Those are the states that were stable in r²SCAN or might become so, and the hybrid hasn't tested any other charge. The valence-band top is the perfect cell's highest level, moved by r²SCAN's step from its k-point to the true top, and the gap of 3.1 eV is HSE06's by our DFT code.", "As the Fermi level rises through the gap, the defect's charge seems to go from +1 to −1. (+1/−1) isn't settled: at a charge of 0, the study in r²SCAN, with self-interaction taken out, traps its electron, and the hybrid binds it less than that study does, and by under 0.6 eV if at all, on a structure from that study. Whatever that state's energy, the charges +1 and −1 cross 2.84 eV above the valence-band top and 0.23 eV below the conduction-band bottom, so the donor level is at least that deep. The charge of −1 may not be stable at all, since the state at a charge of 0 may lie lower.", "Counting from the valence-band top, the study from r²SCAN's energies, in the same gap, has (+1/0) at 2.57 eV. That study's energy at a charge of 0 isn't plain r²SCAN's, whose self-interaction tends to spread a carrier. The trapped electron's energy is taken from its orbital, as calculated in the same structure without that carrier. Not all of that study's levels are settled.", "At a charge of +1, it has 4 S at 2.40 to 2.43 Å, where Cu had 4 S at 2.29 to 2.32 Å. At a charge of −1, it has 4 S at 2.30 to 2.44 Å, where Cu had 4 S at 2.29 to 2.32 Å.", "With self-interaction taken out, the study in r²SCAN traps an electron 0.49 eV from the conduction-band bottom, at a charge of 0. Methods can differ by half an eV or more on such a carrier, even on one structure.", "These further numbers aren't settled. A state at a charge of 0 isn't counted, since a carrier is bound less than in r²SCAN with its self-interaction taken out. If it is counted, then by HSE06's own states, at +1, 0 and −1, the metastable (+1/0) lies 0.17 eV below the conduction-band bottom.", "No starting structure put a second electron into the first one's distortion, so a state with two may lie lower than any here, which would deepen its level or add one.", "HSE06 often makes so wide a gap too narrow, by a few tenths of an eV or, in the widest, by over 2 eV, so levels may lie further from one edge or both than is given, and one just inside the true gap may be missed."]}, "run_times": {"this_property": ["Our DFT code, r²SCAN single point (16 atoms, 36 k-points): 9 s on 4 vCPUs (AMD EPYC).", "Our DFT code, HSE06 single point with band energies (16 atoms, 36 k-points, bands at 3 k-points): 84 s on 16 vCPUs (AMD EPYC).", "Our DFT code, r²SCAN single point with band energies (16 atoms, 64 k-points, bands at 4 k-points): 11 s on 4 vCPUs (AMD EPYC).", "Our DFT code, r²SCAN DFPT Γ-point phonons, permittivity and Born charges with their ground state (16 atoms, 54 k-points, further k-points of its own for the field's response): 63 s on 16 vCPUs (AMD EPYC).", "pydefect, finite-size charge corrections, 18 runs: 1 to 4 s each on 4 vCPUs, summing to 41 s.", "Its runs, timed or not, include those on the perfect crystal, and the semilocal search for the defect's structures."]}}